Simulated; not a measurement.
{"step": "CH3CH2CH2* → CH3CH2CH* + H*", "face": "C49-TiSi₂(021)", "about": "Part of a network of reactions for the thermal atomic layer deposition of TiSi2 on itself. The slab was cut from the crystal at rev-vdW-DF2's lattice (a = 3.537, b = 13.585, c = 3.572 Å), and is 8.6 Å thick, with its lowest 56% of atoms held and Si outermost. In rev-vdW-DF2 it had the lowest surface energy, by only 0.1%, of 34 endings of 9 low-index faces that aren't polar, each in its smallest cell, at chemical potentials midway between those of the film's equilibria with its two neighbouring solids. In rev-vdW-DF2's tests of this slab with Cl, CO and an adatom, a finer k-mesh than the energies' moved an energy of adsorption by up to 0.010 eV (0.7%), a wider cell (where the site was the same) by 0.01 eV (0.8%), and more held layers by 0.04 eV (3.3%), where the percentages are of those energies' mean size. By rev-vdW-DF2's static energies this ending would take up more Si even at the film's Si-poor limit, so a lone fragment here binds to a face that would probably be partly covered. The solid TiSi2 of a cycle's reactions is the usual form, against which this one's static energy is -0.015 eV an atom in rev-vdW-DF2. The film is taken to be this form of the crystal, though it may grow in another, or be amorphous.", "method": "Plane-wave PAW DFT in our DFT code. rev-vdW-DF2 made the structures and vibrations, from starts that learned potentials proposed, and r²SCAN+rVV10, optB88-vdW and RPBE are single points on those structures. optB88-vdW is close kin to rev-vdW-DF2, so their agreement shows little, and RPBE has no dispersion, so it binds large fragments too weakly. A star marks what is adsorbed. Each fragment is alone in its cell on a clean face, where a film that grows is crowded and rough. Energies are electronic, with no zero-point energy unless they say so. The slab is Ti30Si60, with its lowest 50 atoms held, in a cell of 1.36 nm² by 25 Å, with a dipole correction. Its k-mesh is 2×2 shifted for structures and 3×3 for energies, which are extrapolated from a Gaussian smearing of 0.2 eV. Each energy had a search for lower electronic states. rev-vdW-DF2's also tested for a magnet, and the other methods have spin only where it found one. Wavenumbers are with the slab held still, so by the reduced mass the stretch of a bond to one of its atoms is too low, by up to about half where that atom is much the lighter. Reactants and products are each at their lowest found, and apart, from runs that aren't among those timed here. Atoms count as bonded within 1.22 times the sum of their covalent radii plus 0.1 Å, and hollows of different stacking aren't told apart.", "search": "The learned potential PET-MAD began 18 scans and 40 guesses with the bonds half made, and refined the lowest, which it also tried at 24 other places. Another learned potential climbed from 32 copies of the lowest tops. DFT tried 3 of the lowest paths, and a lower one may exist. Moves between sites and conformers are taken to be faster than the step. One calculator jumped between all these structures, which is the likely cause of any warning on its trajectory's energy.", "known_errors": ["Against 15 barriers of small molecules on Ru, Rh, Ir and NiAl, derived from measurements (three are those of functionals that match molecular beams, one of them RPBE), the mean absolute error was 0.41 eV (46% of the mean size) in rev-vdW-DF2, 0.50 (55%) in r²SCAN+rVV10, 0.35 (39%) in optB88-vdW and 0.16 (18%) in RPBE. On average rev-vdW-DF2 put the 7 from the gas 0.56 eV (77%) too low, the 5 splittings on the surface 0.29 eV (31%) too low and the 3 recombinations 0.28 eV (22%) too high. In rev-vdW-DF2, 29 differences between them of over 0.2 eV (0.87 on average) were 58% off, and 86% had the right sign. So rev-vdW-DF2 missed our pass mark (0.2 eV and 25%, with differences under 50% off and 85% right in sign). RPBE met it. Trends between faces are barely tested. No measured case had a halogen, a precursor or a large ligand, or was on Mo or a silicide.", "A random 162 steps were searched again on PET-MAD alone, about three times as hard and from another seed. In rev-vdW-DF2 its top was over 0.1 eV lower (about 14% of a typical barrier) in 24, and that much higher in 11. Only 10 of the lower ones were converged saddles that lead to the products, and those were at most 0.5 eV lower.", "As a test of the program alone, VASP made r²SCAN+rVV10 single points on the same structures for 1099 steps of smaller fragments without spin. Its barriers differed from our DFT code's by a mean 0.004 eV (0.6% of their mean size), and by at most 0.03."], "outcome": "The top is a saddle that was converged on DFT's forces, with a negative curvature along its mode. DFT relaxations from its two sides gave the structures before and after it. Those could stop at 0.05 eV/Å, so either may be a shelf and no true minimum.", "top_above_the_reactants_eV": {"rev-vdW-DF2": 0.93, "r²SCAN+rVV10": 1.01, "optB88-vdW": 0.95, "RPBE": 1.06, "range": "0.13 eV, 13% of their mean size (0.08 eV without RPBE)"}, "reaction_energy_eV": {"rev-vdW-DF2": 0.45, "r²SCAN+rVV10": 0.46, "optB88-vdW": 0.45, "RPBE": 0.58, "range": "0.13 eV, 27% of their mean size (0.01 eV without RPBE)", "signs": "agree"}, "rates": {"about": "By transition-state theory, at kT/h over the highest in free energy of the top and the two sides, with no tunnelling, diffusion or count of equivalent paths. Where two fragments meet, a constant is per site, and is to be multiplied by both coverages. The adsorbate's atoms vibrate harmonically on a rigid slab, with imaginary modes and those under 50 cm⁻¹ raised to that, which understates the entropy of what is loosely bound.", "°C": [200, 300, 400], "forward": {"rev-vdW-DF2_zero_point_change_to_the_top_eV": -0.16, "rev-vdW-DF2_prefactor_over_the_top_at_300_°C_per_s": "3.0e+12", "log10_rate_constant_per_s": {"rev-vdW-DF2": [4.3, 5.8, 6.8], "r²SCAN+rVV10": [3.4, 5.0, 6.2], "optB88-vdW": [4.1, 5.6, 6.7], "RPBE": [2.8, 4.5, 5.8], "range": [1.5, 1.3, 1.0], "range_without_RPBE": [0.9, 0.8, 0.6]}}, "backward": {"rev-vdW-DF2_zero_point_change_to_the_top_eV": -0.03, "rev-vdW-DF2_prefactor_over_the_top_at_300_°C_per_s": "5.6e+12", "log10_rate_constant_per_s": {"rev-vdW-DF2": [8.0, 8.9, 9.5], "r²SCAN+rVV10": [7.2, 8.2, 8.9], "optB88-vdW": [7.7, 8.6, 9.3], "RPBE": [7.8, 8.7, 9.3], "range": [0.8, 0.7, 0.6], "range_without_RPBE": [0.8, 0.7, 0.6]}}}, "in_rev-vdW-DF2": {"apart": {"CH3CH2CH2*": "C to 1 Si; H to 1 Ti", "CH3CH2CH*": "C to 1 Si and 1 Ti", "H*": "H to 1 Si"}, "along_the_path": {"before": {"eV_against_the_top_on_the_structures_mesh": -0.92, "parting_C1–H2_Å": 1.14, "bonded": "C to 1 Si; H to 1 Ti"}, "top": {"eV_against_the_top_on_the_structures_mesh": 0.0, "parting_C1–H2_Å": 1.84, "bonded": "C to 1 Si and 1 Ti; H to 1 Si and 1 Ti"}, "after": {"eV_against_the_top_on_the_structures_mesh": -0.13, "parting_C1–H2_Å": 2.61, "bonded": "C to 1 Si and 1 Ti; H to 1 Si and 1 Ti"}}, "at_the_top": {"bonds_to_the_slab_Å": {"C1–Si(s)": [1.86], "C1–Ti(s)": [2.35], "H2–Si(s)": [1.73], "H2–Ti(s)": [1.86]}, "own_bonds_Å": {"C1–C4": 1.52, "C4–C7": 1.53}, "bader_charge_e": -1.31, "bader_charges_e": {"C1": -0.97, "C4": 0.07, "C7": 0.03}, "work_function_eV": {"clean": 4.95, "with_it": 4.71}, "d_band_centre_of_the_bonded_atoms_when_clean_eV": 1.01, "largest_move_of_a_slab_atom_Å": 0.15, "wavenumbers_cm-1": "295i 60 85 138 196 236 296 458 539 599 777 891 960 1001 1033 1059 1193 1253 1292 1332 1355 1422 1439 1445 2900 2913 2927 2956 2993 3004", "structure_Å": "C1 0.00 0.00 0.94; H2 0.49 1.74 0.57; H3 -0.86 0.58 1.33; C4 0.87 -0.51 2.09; H5 1.30 0.36 2.62; H6 1.72 -1.09 1.70; C7 0.07 -1.36 3.08; H8 -0.31 -2.27 2.59; H9 -0.79 -0.81 3.48; H10 0.71 -1.67 3.93; Ti(s) 1.04 0.87 -0.98; Si(s) -0.70 -1.14 -0.35; Si(s) 0.91 3.32 0.03"}}, "run_times": ["a search for a fragment's poses with the learned potential PET-MAD (100 atoms): 378 s on 16 vCPUs (AMD EPYC).", "a search for a step's saddles with the learned potential PET-MAD (100 atoms): 1,082 s on 16 vCPUs (AMD EPYC).", "rev-vdW-DF2 search for a saddle and its ends in our DFT code, with the learned potential PET-MAD choosing the steps (100 atoms): 3,943 s on 16 vCPUs (Intel Xeon).", "rev-vdW-DF2 relaxation of a slab in our DFT code (90 atoms): 52 s on 16 vCPUs (Intel Xeon).", "rev-vdW-DF2 single point on a slab in our DFT code, with a search for lower electronic states, 3 runs (90 to 100 atoms): 31 to 379 s each on 16 vCPUs (AMD EPYC, Intel Xeon).", "r²SCAN+rVV10 single point on a slab in our DFT code, with a search for lower electronic states, 2 runs (90 to 100 atoms): 119 to 372 s each on 16 vCPUs (AMD EPYC, Intel Xeon).", "optB88-vdW single point on a slab in our DFT code, with a search for lower electronic states, 2 runs (90 to 100 atoms): 33 to 78 s each on 16 vCPUs (AMD EPYC).", "RPBE single point on a slab in our DFT code, with a search for lower electronic states, 2 runs (90 to 100 atoms): 44 to 84 s each on 16 vCPUs (AMD EPYC, Intel Xeon).", "searches for saddles and their ends with a learned potential, and not DFT (100 atoms): 20 s on one shared H100.", "rev-vdW-DF2 force constants of an adsorbate by finite differences in our DFT code, 2 runs (100 atoms): 480 to 575 s each on 16 vCPUs (AMD EPYC)."]}